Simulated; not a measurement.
{"formula": "Ag2HgGeS4", "space_group": "Pc", "property": "orbital make-up of the electronic states", "method": {"name": "r²SCAN, with Löwdin's projections of the states", "program": "our DFT code", "known_error": "In our tests on 61 crystals, our DFT code and VASP agreed within 0.05 eV on a centre and 1 point on a share nine times in ten, but another choice of orbitals often changes a share by 10 to 60% of itself, and typically moves a centre by 0.1 eV, or by 0.3 for an early metal's d and 0.7 for a metal's p."}, "notes": ["Our DFT code projects the states on free atoms' orbitals, made orthogonal by Löwdin's method, and our own script averages over energy, so counts and shares are approximate.", "A shell's centre is the mean energy of the middle 80% of its filled states, over all its element's atoms, and its marks are the means around their 10% and 90% points. Its count includes its share of the bonds, so a formally empty shell has one too.", "Energies are from the valence-band top, and states are counted down to −12 eV, or −17 for Hg 5d, Ge 4s, Ge 4p and S 3p. A shell may have gaps between its marks, so its centre is a mean and needn't be a level. Weight in a distant band can pull a mark far out, and the centre too.", "The shares of the highest filled and the lowest empty state are means over any states that are degenerate with them. Those within 0.3 eV can differ, since a flatter band nearby can outweigh that state.", "These states are calculated without spin–orbit coupling, which would split Hg 5d.", "The remaining notes are on the crystal's structure and ground state.", "r²SCAN puts Cu's and Ag's filled d levels too high, so such a compound's gap is typically 0.6 to 1.1 eV too narrow, and can close."], "caution": "Some of these results are doubtful; see the notes after them.", "values": {"filled_shells": {"Ag 4d": {"electrons_per_atom": 9.8, "centre_eV": -2.93, "lower_mark_eV": -4.2, "upper_mark_eV": -1.1}, "Hg 5d": {"electrons_per_atom": 10.0, "centre_eV": -6.64, "lower_mark_eV": -7.0, "upper_mark_eV": -5.0}, "Ge 4s": {"electrons_per_atom": 1.2, "centre_eV": -10.54, "lower_mark_eV": -14.5, "upper_mark_eV": -6.2}, "Ge 4p": {"electrons_per_atom": 2.2, "centre_eV": null, "lower_mark_eV": null, "upper_mark_eV": -2.2}, "S 3p": {"electrons_per_atom": 4.8, "centre_eV": -2.99, "lower_mark_eV": -6.1, "upper_mark_eV": -0.6}}, "shares_within_0.3_eV_of_the_valence_band_top_percent": {"S 3p": 67, "Ag 4d": 27, "Hg 5d": 2, "Ge 4p": 1, "the rest": 3}, "shares_within_0.3_eV_of_the_conduction_band_bottom_percent": {"S 3p": 22, "Ge 4s": 10, "Ag 4d": 2, "the rest": 66}, "shares_of_the_highest_filled_state_percent": {"S 3p": 70, "Ag 4d": 25, "Hg 5d": 3, "the rest": 2}, "shares_of_the_lowest_empty_state_percent": {"S 3p": 13, "Ge 4s": 11, "Ag 4d": 1, "the rest": 75}}, "structure": {"cell": {"a": 6.658, "b": 6.929, "c": 10.403, "beta": 129.44}, "sites": [["Ag", "2a", 0, 0.1519, 0], ["Ag", "2a", 0.2277, 0.3165, 0.7536], ["Hg", "2a", 0.72, 0.3112, 0.2379], ["Ge", "2a", 0.4901, 0.1825, 0.4973], ["S", "2a", 0.1584, 0.1833, 0.4998], ["S", "2a", 0.3668, 0.3327, 0.2669], ["S", "2a", 0.6074, 0.1175, 0.9919], ["S", "2a", 0.8268, 0.3297, 0.7282]], "relaxed_in": "r²SCAN", "starting_structure": "a calculated one from the Materials Project"}, "ground_state": {"method": "r²SCAN", "program": "our DFT code", "energy_above_hull_meV_per_atom": 0, "magnetic_order": "none"}, "notes_on_the_results": {"notes": ["Part of Ge 4p lies far down, among the s bands, which pull its lower mark down to −13.1 eV, and can pull its centre too, which comes out at −6.77 eV, so neither is given as a value.", "At the conduction-band bottom the band is so light that few k-points lie near it, so the shares within 0.3 eV of it may be off by 10 points.", "The rest of the states lies in shells that aren't named, such as most elements' outer s, or in no orbital, as between the atoms. At the conduction-band bottom it is so large that the named shells are a poor description. Most metals' empty p shells aren't projected on, so their neighbours' counts and shares take in part of that weight."]}, "run_times": {"this_property": ["Our DFT code, r²SCAN single point with density of states (16 atoms, 100 k-points, 504-point k-mesh for the density of states): 2.2 min on 16 vCPUs (AMD EPYC)."]}}